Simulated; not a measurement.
{"formula": "GeSi3", "space_group": "P-4m2", "property": "a dopant's or impurity's charge states, levels and formation energy", "of": {"defect": "interstitial Ni"}, "series": ["Guests between the atoms in GeSi3 (P-4m2)", "Ni between the atoms in different crystals"], "results": {"r²SCAN": {"method": {"name": "r²SCAN supercell at one k-point, searched from several starting structures in PBEsol, corrected for its size, and set against HSE06's band edges, with the energies of the states that are stable or nearly so from a larger supercell of 96 atoms at four k-points", "program": "VASP 6.6.1 for the supercells and the alignment of the band edges, and our DFT code for the host's permittivities, gap in HSE06 and competing phases, with our own scripts for the search, the relaxations and the size correction", "known_error": "As it's run here, against 10 measured levels of interstitials (all in Si or Ge), this method was 0.08 eV off on average, or 7% of the gap (18% at worst), where guessing mid-gap is 27% off. Any that it didn't find in the gap (2) count as at its edge. That passed our mark. For impurities of all sorts it missed our pass mark in Ge, since it lacked over a fifth of the levels and it often mistook the change from one guest to another: 29 levels were 24% of the gap off on average, and mostly too high. The tests of the method as it's run here weren't blind: the calculation, and our rules for which values count, were refined after results on those cases had been seen, though nothing was fitted to them. Formation energies were checked only for 8 interstitial 3d metals in Si, and were 0.43 eV (16%) from measured ones on average, and mostly too low.", "formation_energies": "They are VASP's, all raised by 0.01 eV, which is our DFT code's difference from it on single points at a charge of 0, each with its own elements. That is because VASP's PAW files here are lighter."}, "values": {"host_band_gap_in_HSE06_eV": 0.92, "stable_charges": [0], "further_charges_may_be_stable": true, "transition_levels": [], "formation_energy_with_fermi_level_at_valence_band_top_eV": {"+2": 2.43, "+1": 2.01, "0": 1.93, "-1": 3.3}, "formation_energy_with_fermi_level_in_mid_gap_eV": 1.93, "growth_for_these_energies": {"favours_the_defect": "most", "chemical_potentials_from_elements_at_0_K_eV": {"Ni": -1.05}, "in_equilibrium_with": ["the phases into which the crystal would decompose, in its place", "elemental Si", "solid NiSi₂ from the Materials Project"]}}, "bader_charges": {"method": "Bader's partition of r²SCAN's density in our DFT code, on VASP's structures and spins, in units of e. They are usually much smaller than formal charges.", "doubt": "For this defect, or for many in silicon, our DFT code warned of the partition, or left some electrons in basins without a nucleus. So all these charges may be far off.", "by_the_cell's_charge": {"0": {"guest": -0.25, "nearest_neighbours": [{"element": "Ge", "count": 1, "mean_charge": -0.38, "in_the_perfect_crystal": -0.38}, {"element": "Si", "count": 5, "mean_charge": 0.11, "in_the_perfect_crystal": 0.12}]}}}, "second_code": {"method": "Our DFT code repeated the stable states in r²SCAN as single points on VASP's structures and spins, with its own PAW files and its own energies of the elements. It then searched each for a lower electronic state, with the spin free and the atoms held. The structures, the band edges, any change in a larger supercell and any hydrogen-like estimate are taken from the first calculation, so those aren't checked.", "formation_energy_from_the_elements_in_mid_gap": {"VASP_eV": 0.86, "dft_eV": 0.88, "difference_as_percent": 1.6}, "search_by_charge": {"0": "It found no state more than 0.05 eV lower."}}}, "HSE06": {"method": {"name": "HSE06 supercell at one k-point, with the atoms relaxed from where r²SCAN left them after a search in PBEsol, and also from where the other hybrid did, and corrected for its size, with r²SCAN's changes of energy in a larger supercell of 96 atoms at four k-points", "program": "Our DFT code, after the semilocal runs in VASP 6.6.1, with our own scripts for the search, the relaxations and the size correction", "known_error": "As it's run here, against 9 measured levels of interstitials (all in Si or Ge), this method was 0.13 eV off on average, or 12% of the gap (28% at worst), where guessing mid-gap is 26% off. Any that it didn't find in the gap (2) count as at its edge. That missed our pass mark, since it lacked over a fifth of the levels. It gave no value for 1 more. For impurities of all sorts it missed our pass mark in Ge, since it lacked over a fifth of the levels and it often mistook the change from one guest to another: 30 levels were 24% of the gap off on average, and mostly too high. The tests of the method as it's run here weren't blind: the calculation, and our rules for which values count, were refined after results on those cases had been seen, though nothing was fitted to them."}, "values": {"host_band_gap_eV": 0.91, "stable_charges": [0], "further_charges_may_be_stable": true, "transition_levels": []}}, "DD-RSH-CAM": {"method": {"name": "DD-RSH-CAM supercell at one k-point, with the atoms relaxed from where r²SCAN left them after a search in PBEsol, and corrected for its size, with r²SCAN's changes of energy in a larger supercell of 96 atoms at four k-points", "program": "Our DFT code, after the semilocal runs in VASP 6.6.1, with our own scripts for the search, the relaxations and the size correction", "known_error": "As it's run here, against 9 measured levels of interstitials (all in Si or Ge), this method was 0.23 eV off on average, or 20% of the gap (54% at worst), and mostly too high, where guessing mid-gap is 26% off. Any that it didn't find in the gap (2) count as at its edge. That missed our pass mark, since it lacked over a fifth of the levels. It gave no value for 1 more. For impurities of all sorts it missed our pass mark in Ge, since it lacked over a fifth of the levels and it often mistook the change from one guest to another: 30 levels were 23% of the gap off on average, and mostly too high. The tests of the method as it's run here weren't blind: the calculation, and our rules for which values count, were refined after results on those cases had been seen, though nothing was fitted to them."}, "values": {"host_band_gap_eV": 0.86, "stable_charges": [1, 0], "transition_levels": [{"charges": "+1/0", "above_valence_band_eV": 0.84, "below_conduction_band_eV": 0.02}]}}}, "agreement": "The functionals r²SCAN, HSE06 and DD-RSH-CAM disagree on whether this defect can turn positive (a donor level): in r²SCAN and HSE06 it is stable at a charge of 0; in DD-RSH-CAM at +1 and 0. A level counts here however deep it is, and needn't dope the crystal. In HSE06 a state at a disputed charge isn't counted, so that difference may not be real. Further charges may be stable in r²SCAN and HSE06. No level has a value in two of them. These results aren't independent: the hybrids start from r²SCAN's structures and spins, or from each other's, and try no other charge, and r²SCAN takes HSE06's band edges.", "formation_energy_from_the_elements_in_mid_gap": {"about": "The guest comes from its element at 0 K, and any atom that it replaces returns to its own, so no compound limits their chemical potentials. The Fermi level is in the middle of HSE06's gap, and each method has its own lowest charge there. The elements have r²SCAN's structures and magnetic orders in each method, but for weak moments and moves worth under 0.05 eV, and any change that r²SCAN found in a larger supercell is added in each. Unless it's noted otherwise, the r²SCAN and rev-vdW-DF2 values are VASP's, shifted by our DFT code's difference from it on single points in r²SCAN. The HSE06 value comes from the same code and supercells as its levels, with no dispersion forces. The rev-vdW-DF2 value comes from single points in VASP on r²SCAN's structures and spins, at each charge within 0.5 eV of the lowest in r²SCAN. HSE06's and rev-vdW-DF2's formation energies haven't been checked against measurements. HSE06's value rests on elemental Ni, and a hybrid is poorly suited to a magnetic metal.", "r²SCAN": {"program": "VASP, shifted towards our DFT code", "charge": 0, "energy_eV": 0.88}, "HSE06": {"program": "our DFT code", "charge": 0, "energy_eV": 0.72, "by_charge_with_fermi_level_at_valence_band_top_eV": {"0": 0.72}}, "rev-vdW-DF2": {"program": "VASP, shifted towards our DFT code", "charge": 0, "energy_eV": 0.87}, "agreement": {"on_the_sign": "they agree", "spread_eV": 0.16, "spread_as_percent_of_the_mean_size": 19}}, "explaining_quantities": {"about": "These are for the first supercell, and the charges that came out stable, except those whose energy is only an estimate. Each functional relaxes from the last one's structure, and stops once it's predicted to gain under 8 meV more (16 in r²SCAN, after its first step), so distances may be a few hundredths of an Å off its own minimum, or still the last one's. One k-point can split bonds that should be equal, by as much as 6% for a soft centre in a narrow gap, and so a splitting of that size doesn't show a real distortion. A guest's move off its site may be false too. Orbitals are Kohn–Sham ones at the supercell's one k-point, which misses the band edges, and count from that functional's own valence-band top with no correction for the cell's charge, so they aren't transition levels. The nearest atoms needn't all be bonded.", "host_band_edges_on_r²SCAN's_structure_with_the_mean_potentials_aligned": {"r²SCAN": {"valence_band_top_eV": 0.0, "conduction_band_bottom_eV": 0.57}, "HSE06": {"valence_band_top_eV": -0.23, "conduction_band_bottom_eV": 0.69}}, "host_static_permittivity_in_r²SCAN_principal_values": [12.4, 12.4, 12.4], "r²SCAN": {"moments_and_shares": "within VASP's atomic spheres", "by_charge": {"0": {"no_atom_moved_in_this_functional": true, "nearest_atoms_Å": {"Si": [2.28, 2.31, 2.33, 2.33, 2.34], "Ge": [2.41]}, "largest_move_of_a_host_atom_Å": 0.08, "the_cell's_moment_μB": 0, "highest_filled_orbital": {"eV": -0.12, "percent_on_the_guest": 18}, "lowest_empty_orbital": {"eV": 0.97, "percent_on_the_guest": 15}}}}, "HSE06": {"moments_and_shares": "Hirshfeld's and Voronoi's, in our DFT code", "by_charge": {"+1": {"is_settled": false, "nearest_atoms_Å": {"Si": [2.28, 2.32, 2.33, 2.33, 2.34], "Ge": [2.39]}, "largest_move_of_a_host_atom_Å": 0.09, "the_cell's_moment_μB": 1, "moment_on_the_guest_μB": 0.34, "highest_filled_orbital": {"eV": -0.12, "percent_on_the_guest": 4}, "lowest_empty_orbital": {"eV": 0.56, "percent_on_the_guest": 20}}, "0": {"nearest_atoms_Å": {"Si": [2.27, 2.31, 2.32, 2.33, 2.34], "Ge": [2.42]}, "largest_move_of_a_host_atom_Å": 0.08, "the_cell's_moment_μB": 0, "highest_filled_orbital": {"eV": -0.17, "percent_on_the_guest": 8}, "lowest_empty_orbital": {"eV": 1.36, "percent_on_the_guest": 7}}}}, "DD-RSH-CAM": {"moments_and_shares": "Hirshfeld's and Voronoi's, in our DFT code", "by_charge": {"+1": {"nearest_atoms_Å": {"Si": [2.32, 2.37, 2.38, 2.38, 2.4], "Ge": [2.41]}, "largest_move_of_a_host_atom_Å": 0.12, "the_cell's_moment_μB": 1, "moment_on_the_guest_μB": 0.94, "highest_filled_orbital": {"eV": -0.22, "percent_on_the_guest": 2}, "lowest_empty_orbital": {"eV": 1.24, "percent_on_the_guest": 8}}, "0": {"nearest_atoms_Å": {"Si": [2.27, 2.31, 2.32, 2.33, 2.34], "Ge": [2.41]}, "largest_move_of_a_host_atom_Å": 0.07, "the_cell's_moment_μB": 0, "highest_filled_orbital": {"eV": -0.18, "percent_on_the_guest": 6}, "lowest_empty_orbital": {"eV": 1.31, "percent_on_the_guest": 6}}}}}, "structure": {"host": {"relaxed_in": "r²SCAN", "relaxed_by": "our DFT code", "cell": {"a": 3.886, "c": 5.493}, "sites": [["Ge", "1a", 0, 0, 0], ["Si", "1c", 0.5, 0.5, 0.5], ["Si", "2g", 0, 0.5, 0.2549]], "starting_structure": "an ordered model of a disordered alloy, made by putting other elements into a structure from the Materials Project or the Crystallography Open Database and relaxing it with the learned potential PET-OMat"}, "defect_in_r²SCAN": {"supercell_vectors_Å": [[-3.886, -7.771, -5.493], [3.886, -7.771, 5.493], [-7.771, 3.886, 5.493]], "the_16_nearest_atoms_from_the_guest_by_charge_Å": {"0": [["Si", 0.0, 1.12, -1.98], ["Si", 1.98, -0.88, 0.8], ["Si", 1.96, 1.12, -0.55], ["Si", -2.01, -0.88, 0.77], ["Si", -1.98, 1.11, -0.58], ["Ge", -0.02, -0.89, 2.24], ["Si", -0.01, -2.75, -1.88], ["Ge", 0.0, -0.84, -3.33], ["Si", 1.94, -2.8, -0.55], ["Si", -1.98, -2.81, -0.57], ["Si", -1.97, 3.03, 0.76], ["Ge", -0.02, 3.0, 2.17], ["Si", 1.94, 3.05, 0.79], ["Si", -0.02, 1.08, 3.59], ["Si", 3.87, 1.07, -1.91], ["Si", -3.9, 1.04, -1.94]]}}}, "notes": {"on all the methods": ["Charges from +4 to −2 were calculated, in a supercell of 48 atoms whose images lie 10.3 Å apart. There, at one mean-value k-point, away from Γ, VASP relaxed 101 defect structures with PBEsol, and then, with r²SCAN, the best at each charge that the defect held. A relaxation stops, often at its first step in the second functional, once it is predicted to gain under 4 meV more in the first or 8 meV in the second (16 after its first step), and that gain is counted. One that runs out of steps may have up to 50 meV left. The size correction (after Kumagai and Oba) uses a static permittivity of 12.4. Of the structures in PBEsol, 48 began from random places, at charges of +2, +1, 0 and −1, and eight of these came to no usable end. Where PBEsol left other forms near the best there, the lowest few were relaxed in r²SCAN too. Last, three in PBEsol began from the best structure of a nearby charge. That stage, with its finds carried to nearby charges, lowered the first supercell's own state by 0.19 eV at 0, 0.10 eV at −1 and 0.09 eV at −2. Since the first supercell's size can decide between close structures, two more of them, at a charge of 0, were relaxed in r²SCAN in a larger one too. No clearly lower state came of that.", "Only its likeliest places and some random ones were calculated, so a lower one may have been missed.", "A guest that takes a host atom's site, and leaves that atom between the others, can count as this defect too, but the search often misses such forms. The values aren't compared with those of the two as separate defects, which may cost less.", "Only the nearest neighbours are listed, so longer bonds may be left out.", "Every value leaves out spin–orbit coupling, which in r²SCAN narrows the host's gap by 0.04 eV (7%).", "The host was relaxed with its symmetry kept. On a coarser k-mesh that both codes took, VASP's gap with the supercell's PAW files differs from our DFT code's in HSE06 by +0.010 eV (+1.1%), and in DD-RSH-CAM by +0.031 eV (+3.5%).", "DD-RSH-CAM's share of exact exchange comes from the electronic permittivity in r²SCAN, and wasn't made self-consistent. Fitted to the screening in the random-phase approximation on r²SCAN's bands, its inverse range is 1.23 Å⁻¹.", "The search can still miss a lower structure. In 91 settled defects of a random sample, twelve further random starting structures at each charge that they held lowered the least energy at some Fermi level by over 0.1 eV in 11, in r²SCAN's first supercell. The median of those falls was 0.4 eV (17% of the gap), and the largest 1.9 eV. Counting unstable charges too, 27 of 424 states fell by over 0.1 eV. This record's values include no such further random structures.", "At a charge of 0, −1 and −2, the stage with random starts replaced the search's earlier state, for a gain of under 0.5 eV. That earlier state may not have gone on to any larger supercell or hybrid, where it could be the lower. ", "To scale any error here, 0.1 eV is 11% of this crystal's gap in HSE06. The tests and other runs of ours that the methods' notes cite mostly used earlier builds of the programs."], "on r²SCAN": ["Aligned by the mean electrostatic potential, HSE06's valence-band top lies 0.23 eV below r²SCAN's, and its conduction-band bottom 0.12 eV above r²SCAN's, whose gap is 0.57 eV with the supercell's settings. Unless it is said below, a deep level stays put while those edges move, so its depth changes by that edge's shift.", "With r²SCAN, VASP also relaxed the states that are stable or nearly so in a larger supercell, of 96 atoms whose images lie 13.5 Å apart, and corrected them likewise. That changed their energies by +0.26 eV at +2, +0.11 eV at +1 and +0.02 eV at 0. In that cell they and the perfect crystal were last relaxed with four k-points in place of one, which by itself changed their energies by up to 0.01 eV, except that a state with a trapped or a widely spread carrier kept one, and takes that change from a state without it. The results include those changes, while the structures are the first cell's. Any other charge takes the change of the nearest one that was repeated. Counting from the valence-band top, the first cell alone gave no level in the gap.", "The defect is neutral at every Fermi level, with no level in the gap. No positive state was found to be stable in the gap (though the crossing (+1/0) lies only 0.08 eV inside the valence band). No negative state was found to be stable in the gap (though the crossing (0/−1) lies only 0.44 eV inside the conduction band).", "At a charge of 0, it has 5 Si at 2.28 to 2.34 Å and 1 Ge at 2.41 Å.", "These energies put the crystal 8 meV per atom above its competing phases of other formulas, which is within the functional's error, so it is taken as level with them, which narrows the chemical potentials' range or fixes them. From its element at 0 K, whatever else that would form, it costs 1.05 eV less.", "Where Ni has a partly filled d or f shell, its levels are less sure, since r²SCAN misplaces such a shell. At a charge of +1 the defect misses being stable only because an empty level with a wide orbital is taken to move with the valence-band top. If that level is really the defect's own, the defect may turn positive in the gap after all.", "With the Fermi level at the valence-band top, the formation energy is 4.96 eV at a charge of +4, 3.40 eV at +3 and 4.92 eV at −2. By these runs those charges are never stable, and in a larger cell the defect may not keep them.", "At a charge of +2, +1 and −1, where it isn't stable, the last carriers may be the band's own, which only so small a cell holds near the defect.", "The chemical potentials rest on energies at 0 K in r²SCAN, by our DFT code, of the elements, the host and any competing phases, each relaxed within its symmetry and searched for lower magnetic states in small cells. Those phases were picked from lists of known and predicted crystals by earlier calculations and learned potentials' estimates, so one may have been missed. Unmeasured cells that seem to be only the host with a little of the guest weren't counted."], "on HSE06": ["Our DFT code then relaxed the perfect cell and nine of the defect's structures in HSE06, on the same lattice. The perfect cell's atoms hardly moved. The valence-band top and the gap of 0.91 eV are HSE06's by our DFT code for the crystal's own cell, whose atoms were relaxed likewise, but on a k-mesh and with its symmetry kept. That narrowed the gap by 0.01 eV.", "A charge of +1 isn't counted, since its last carriers may belong to the host, and stay near the defect only in so small a cell. But it may be a real state of the defect.", "At each structure's end our DFT code searched for a lower electronic state, with the net spin free. The atoms were held in that search, so it can miss a state that is lower only once they have moved. At a charge of +4 it found a state 0.04 eV lower, with a net moment of 0.0 μB, which isn't counted, since a carrier is in a band or a wide orbital there, which gains too much by exchange with itself in so small a cell.", "At a charge of +2 the defect was also relaxed from the structure and spin that it has in DD-RSH-CAM, which gave no clearly lower state that it holds tightly.", "With r²SCAN, VASP also relaxed the states that are stable or nearly so in a larger supercell, of 96 atoms whose images lie 13.5 Å apart, and corrected them likewise. That changed their energies by +0.26 eV at +2, +0.11 eV at +1 and +0.02 eV at 0. In that cell they and the perfect crystal were last relaxed with four k-points in place of one, which by itself changed their energies by up to 0.01 eV, except that a state with a trapped or a widely spread carrier kept one, and takes that change from a state without it. HSE06 wasn't run in that cell, and its energies at those charges are given the same changes. Any other charge takes the change of the nearest one that was repeated.", "As the Fermi level rises through the gap, the defect's charge seems to go from +1 to 0. (+1/0) isn't settled, and came out 0.05 eV above the valence-band top and 0.87 eV below the conduction-band bottom. No negative state was found to be stable in the gap (though the crossing (0/−1) lies only 0.40 eV inside the conduction band).", "Counting from the valence-band top, the study from r²SCAN's energies, in HSE06's gap of 0.92 eV on r²SCAN's structure, has no level in the gap.", "At a charge of +1, with one unpaired electron and 34% of the atoms' spin on one Ni, it has 5 Si at 2.28 to 2.34 Å and 1 Ge at 2.39 Å. At a charge of 0, it has 5 Si at 2.27 to 2.34 Å and 1 Ge at 2.42 Å.", "In HSE06 some of the charge is in a band at a charge of +3, so that state is left out.", "The defect's own relaxation in HSE06 gained 0.02 eV at +4, 0.01 eV at +2, 0.01 eV at +1, 0.01 eV at 0, 0.01 eV at −1 and 0.01 eV at −2.", "Where Ni has a partly filled d or f shell, its levels are less sure, since its starting structures and spins come from semilocal functionals, and a hybrid too can misplace such a shell."], "on DD-RSH-CAM": ["Our DFT code then relaxed the perfect cell and eight of the defect's structures in DD-RSH-CAM, on the same lattice. The perfect cell's atoms hardly moved. The valence-band top and the gap of 0.86 eV are DD-RSH-CAM's by our DFT code for the crystal's own cell, whose atoms were relaxed likewise, but on a k-mesh and with its symmetry kept. That narrowed the gap by 0.03 eV. DD-RSH-CAM's share of exact exchange falls from 100% at short range to 8% at long range, which is the inverse of the crystal's electronic permittivity, and is half way between at 0.4 Å.", "At each structure's end our DFT code searched for a lower electronic state, with the net spin free. The atoms were held in that search, so it can miss a state that is lower only once they have moved. At a charge of +4 it found a state 1.10 eV lower, with a net moment of 2.0 μB, which isn't counted, since a carrier is in a band or a wide orbital there, which gains too much by exchange with itself in so small a cell. At a charge of +2 the state that counts is that search's, with two unpaired electrons, and lies 0.18 eV below the state with two unpaired electrons from which the search began, which is part of its gain on relaxing. At a charge of −1 it found a state 0.05 eV lower, with a net moment of 1.0 μB, which isn't counted, since a carrier is in a band or a wide orbital there, which gains too much by exchange with itself in so small a cell.", "With r²SCAN, VASP also relaxed the states that are stable or nearly so in a larger supercell, of 96 atoms whose images lie 13.5 Å apart, and corrected them likewise. That changed their energies by +0.26 eV at +2, +0.11 eV at +1 and +0.02 eV at 0. In that cell they and the perfect crystal were last relaxed with four k-points in place of one, which by itself changed their energies by up to 0.01 eV, except that a state with a trapped or a widely spread carrier kept one, and takes that change from a state without it. DD-RSH-CAM wasn't run in that cell, and its energies at those charges are given the same changes. Any other charge takes the change of the nearest one that was repeated.", "As the Fermi level rises through the gap, the defect's charge goes from +1 to 0. (+1/0) lies 0.84 eV above the valence-band top and 0.02 eV below the conduction-band bottom. No negative state was found to be stable in the gap (though the crossing (0/−1) lies only 0.39 eV inside the conduction band).", "Counting from the valence-band top, the study from r²SCAN's energies, in HSE06's gap of 0.9 eV, has no level in the gap.", "At a charge of +1, with one unpaired electron and 89% of the atoms' spin on one Ni, it has 5 Si at 2.32 to 2.40 Å and 1 Ge at 2.41 Å. At a charge of 0, it has 5 Si at 2.27 to 2.34 Å and 1 Ge at 2.41 Å.", "In DD-RSH-CAM some of the charge is in a band at a charge of +3 and −2, so those are left out.", "The defect's own relaxation in DD-RSH-CAM gained 0.08 eV at +4, 0.24 eV at +2, 0.13 eV at +1, 0.01 eV at 0 and 0.01 eV at −1.", "Where Ni has a partly filled d or f shell, its levels are less sure, since its starting structures and spins come from semilocal functionals, and a hybrid too can misplace such a shell."]}, "run_times": ["HSE06 single point, with a search for lower states, in our DFT code (48 atoms): 242 s on 8 vCPUs (Intel Xeon).", "HSE06 relaxation, with a search for lower states, in our DFT code, 10 runs (48 to 49 atoms): 58 to 1,442 s each on 8 vCPUs (AMD EPYC, Intel Xeon).", "HSE06 band edges of the host in our DFT code, 2 runs (4 atoms): 7 to 11 s each on 16 vCPUs (AMD EPYC, Intel Xeon).", "HSE06 relaxation of the host's own cell in our DFT code (4 atoms): 11 s on 8 vCPUs (Intel Xeon).", "DD-RSH-CAM single point, with a search for lower states, in our DFT code (48 atoms): 125 s on 8 vCPUs (AMD EPYC).", "DD-RSH-CAM relaxation, with a search for lower states, in our DFT code, 9 runs (48 to 49 atoms): 56 to 6,923 s each on 8 vCPUs (AMD EPYC, Intel Xeon).", "DD-RSH-CAM band edges of the host in our DFT code, 2 runs (4 atoms): 9 to 14 s each on 16 vCPUs (AMD EPYC, Intel Xeon).", "DD-RSH-CAM relaxation of the host's own cell in our DFT code (4 atoms): 11 s on 8 vCPUs (AMD EPYC).", "HSE06 single point of a reference in our DFT code (1 atoms): 94 s on 8 vCPUs (AMD EPYC).", "r²SCAN single point, with a search for lower states, in our DFT code, 2 runs (48 to 49 atoms): 27 to 38 s each on 8 vCPUs (AMD EPYC).", "r²SCAN single point of a reference in our DFT code (1 atoms): 4 s on 8 vCPUs (AMD EPYC)."]}